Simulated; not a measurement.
{"formula": "VS2Cl2", "space_group": "C2/m", "property": "band gap", "method": {"name": "HSE06, without phonons or spin–orbit coupling", "program": "dft", "known_error": "In our tests on 44 magnetic insulators of 3d metals, HSE06 missed the measured gap, mostly an edge of absorption, by 0.7 eV on average, and was usually too wide."}, "notes": ["Whether the gap is direct is judged in the zone of the magnetic cell, which is twice as large as the crystal's primitive cell and folds its bands.", "HSE06 can hold up moments and open a false gap in a compound that is really a metal, as many with one d electron or a mixed valence are.", "The remaining notes are on the crystal's structure and ground state.", "r²SCAN+rVV10 can choose the wrong magnetic order, or give one to a crystal that really has none."], "structure": {"cell": {"a": 6.129, "b": 11.048, "c": 6.548, "beta": 112.01}, "sites": [["V", "4g", 0, 0.1394, 0], ["S", "4i", 0.1368, 0, 0.3103], ["S", "4i", 0.327, 0, 0.1236], ["Cl", "8j", 0.2229, 0.2116, 0.7694]], "relaxed_in": "r²SCAN+rVV10", "starting_structure": "a calculated one from the Alexandria database"}, "values": {"band_gap_eV": 2.49, "gap_type": "indirect", "least_direct_gap_eV": 2.66}, "ground_state": {"method": "r²SCAN+rVV10", "program": "dft", "energy_above_hull_meV_per_atom": 39, "band_gap_eV": 1.41, "magnetic_order": "antiferromagnetic"}, "run_times": {"this_property": ["HSE06 single point with band energies (20 atoms, 24 k-points, bands at 5 k-points, spin-polarised): 47 s on 16 vCPUs (Intel Xeon)."]}}